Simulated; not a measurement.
{"formula": "TlBa2SbO6", "space_group": "Fm-3m", "property": "relaxed structure and formation energy", "method": {"name": "r²SCAN", "program": "our DFT code", "known_error": "On oxides and halides in our tests, it missed measured formation enthalpies by 0.07 eV per atom and volumes by 1% on average. Its competing phases and elements may have used one too. Put on one zero, their energies agreed within 0.13 meV per atom in nine of ten, but about one magnetic run in fifty ended in another state."}, "notes": ["The values with spin–orbit coupling rest on a further run, with no atom moved. All the others leave it out. In our tests on six compounds, our DFT code and VASP differed by 0.01 eV per atom on average in the coupling's effect on the formation energy.", "The hull is built from a list of measured and predicted phases of these elements, in the same method. Most of those were relaxed by a learned potential and then loosely by DFT, which in a few left the potential's cell as it was.", "Without spin–orbit coupling, which lowers free atoms of Tl, Pb, Bi and Po, the cohesive energy is too high.", "The relaxed crystal is itself among the listed phases, one from the Materials Project."], "caution": "Some of these results are doubtful; see the notes after them.", "values": {"formation_energy_eV_per_atom": -2.107, "energy_above_hull_meV_per_atom": 5, "cohesive_energy_eV_per_atom": 4.68, "band_gap_eV": 0.21, "gap_is_direct": true, "least_direct_gap_eV": 0.21, "density_g_per_cm3": 7.75, "volume_Å3_per_atom": 14.92, "magnetic_order": "none", "formation_energy_with_spin_orbit_eV_per_atom": -2.093, "band_gap_with_spin_orbit_eV": 0.23, "least_direct_gap_with_spin_orbit_eV": 0.23, "dimensions_of_bonding": 3, "is_polar": false, "nearest_neighbours_Å": {"Sb–O": 1.99, "Tl–O": 2.22, "Ba–O": 2.98}, "neighbours": {"Tl": "6 O at 2.22 Å [TlO₆ octahedron]", "Ba": "12 O at 2.98 Å [BaO₁₂ cuboctahedron]", "Sb": "6 O at 1.99 Å [SbO₆ octahedron]", "O": "1 Sb at 1.99 Å, 1 Tl at 2.22 Å (Sb–O–Tl 180°) and 4 Ba at 2.98 Å"}, "shortest_distances_of_other_pairs_Å": {"Tl–Ba": 3.65, "Ba–Sb": 3.65}, "lowest_mixture_of_other_formulas": [{"formula": "TlBa4SbO8", "space_group": "Cmmm", "share_of_atoms": 0.6, "formation_energy_eV_per_atom": -2.369, "structure_is_by_analogy": true}, {"formula": "BaSb2O6", "space_group": "P-31m", "share_of_atoms": 0.257, "formation_energy_eV_per_atom": -2.075, "structure_is_from": "the Materials Project"}, {"formula": "Tl2O3", "space_group": "Ia-3", "share_of_atoms": 0.143, "formation_energy_eV_per_atom": -0.783, "structure_is_from": "the Materials Project"}], "energy_above_that_mixture_meV_per_atom": -40}, "structure": {"cell": {"a": 8.42}, "sites": [["Tl", "4a", 0, 0, 0], ["Ba", "8c", 0.25, 0.25, 0.25], ["Sb", "4b", 0.5, 0.5, 0.5], ["O", "24e", 0.2642, 0, 0]], "relaxed_in": "r²SCAN", "before_relaxation": {"source": "a calculated one from the Open Quantum Materials Database", "space_group": "Fm-3m", "cell": {"a": 8.434}, "sites": [["Tl", "4a", 0, 0, 0], ["Ba", "8c", 0.25, 0.25, 0.25], ["Sb", "4b", 0.5, 0.5, 0.5], ["O", "24e", 0.2634, 0, 0]]}}, "notes_on_the_results": {"notes": ["A learned potential took the relaxation's first steps, and DFT finished it. Its relaxation looked for no distortion of lower symmetry, except any that an order of spins or orbitals brings. A separate calculation of its harmonic phonons, in the same method, gave an imaginary mode. That may mean that the crystal would distort at 0 K. These values are for the structure as given.", "With a gap as narrow as this crystal's, r²SCAN can put the wrong valley lowest, as it does in Ge.", "Through its 6 O, Tl shares faces with 8 Ba, and corners with 6 Sb. Through its 12 O, Ba shares faces with 4 Tl, 6 Ba and 4 Sb, and corners with 12 Ba. Through its 6 O, Sb shares faces with 8 Ba, and corners with 6 Tl.", "The formation energy is relative to hcp Tl, bcc Ba, rhombohedral Sb and O₂ molecules.", "The crystal lies 5 meV per atom above another structure of this formula, one built by analogy with a form of Ba₂LaSbO₆, in space group R-3. That structure has a formation energy of −2.112 eV per atom and 14.9 Å³ per atom, and is listed with 10 atoms in its primitive cell. On its own mesh of k-points, that structure's gap is 0.8 eV in r²SCAN (a full calculation, which looks between those k-points, may find it up to 1 eV narrower, or closed).", "No moments survive from a start with parallel spins.", "The band gap is direct, at Γ.", "Spin–orbit coupling changes the gap by at most a third, and on average narrows the direct gaps by under a third of the least one, so the bands are taken not to be inverted by it.", "In r²SCAN, a gap as narrow as this crystal's is often half the real one, or less."]}, "run_times": {"relaxation_and_ground_state": ["Our DFT code, r²SCAN single point, 5 runs (10 atoms): from 4 s (5×5×5 k-mesh, light settings) to 10 s (5×5×5 k-mesh, spin-polarised, light settings) on 4 vCPUs, summing to 34 s.", "Our DFT code, r²SCAN relaxation (10 atoms, 5×5×5 k-mesh, 4 steps): 7 s on 4 vCPUs (Intel Xeon 6975P-C).", "Our DFT code, r²SCAN single point with band energies, 2 runs (10 atoms, 6×6×6 k-mesh): 6 s (bands at 2 k-points) and 15 s (bands at 47 k-points) on 4 vCPUs (Intel Xeon).", "Our DFT code, r²SCAN+SOC single point with band energies (10 atoms, 5×5×5 k-mesh, bands at 6 k-points): 14 s on 4 vCPUs (Intel Xeon 6975P-C).", "Our DFT code, r²SCAN+SOC single point with band energies (10 atoms, 5×5×5 k-mesh, with a search for the band edges over many further k-points): 3 s on one H100 GPU.", "Together these used 5.1 vCPU-minutes and 3 s of an H100."]}}